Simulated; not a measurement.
{"material": "Hf0.25Zr0.75O2 with Si on 3.12% of the cation sites, stress-free", "series": ["Fluorite oxides with 1 Si on cation sites, in a cell of 32 formula units, stress-free: the host changes", "Hf0.25Zr0.75O2 with 1 X on cation sites, in a cell of 32 formula units, stress-free: the element X changes", "Hf0.25Zr0.75O2 with n Si on cation sites, in a cell of 32 formula units, stress-free: the number n changes"], "method": "Plane-wave PAW DFT in our DFT code, with static nuclei, in a neutral periodic cell of 32 formula units, Zr24Hf7SiO64. Structures were searched with the learned potential PET-MAD, which also proposed the steps, and relaxed on r²SCAN+rVV10's forces at the k-point (¼, ¼, ¼). Values in r²SCAN, PBEsol and LDA are each relaxed again in that functional, on its own lattice, and HSE06's are single points on the r²SCAN+rVV10 structures. Energies, gaps and charges are taken on four k-points that include Γ, after a search for lower electronic states, which also tries spin in the main method, and in the others if the gap is narrow. A gap is between the last filled and the first empty level there, a defect's included. The smooth cutoff is centred at 570 eV, or 510 eV in HSE06. The cell's edges are free and its angles held. The polar phase's long axis is a, its polar and spacer layers alternate along b, and its polar axis is c. Space groups are those of the pure oxides. The starting state was tested for a plateau by relaxing its atoms further, towards 0.001 eV/Å, and then its cell if they moved, and any fall of over 0.5 meV per formula unit was kept. The reversed states and any minimum on a route weren't tested so. The cations are in one fixed quasi-random arrangement. Coordinations are Hoppe's effective ones, with their weighted bond lengths. The dopants' and vacancies' sites aren't searched again in the reversed state, so it can differ in energy. Uniform reversal is a climbing elastic band on which the rows of anions along c are held in step, as is the ions' net shift along a and b. The atoms are otherwise free. A barrier is its top over the starting state. That top wasn't tested for a second unstable direction, so a lower way may lie beside it. The polarisation is half the charge that a reversal moves along c, by Berry phases. Those phases, and the images' and the reversed state's energies, are at (¼, ¼, ¼). The steepest slope is the field along c at which the band's own path would run downhill throughout. Nothing is relaxed in a field, so it only estimates the intrinsic coercive field. Real films switch by nuclei and moving walls, at lower fields. The free path holds no atoms, and its barrier depends on the cell's size. It was searched with PET-MAD, on which its way between the saddles rests. The other methods have only the saddle that is highest in the main one.", "known_errors": ["The checks against measurements give mean differences, for r²SCAN+rVV10 unless another method is named. Our marks were set beforehand. A value's is in brackets, and changes between compositions or stresses have to be within 50% of their size, with 80% going the right way.", "The polarisation by the tetragonal route, against spontaneous ones inferred from Y-doped HfO2 films: 12% off on 3 values (mark 20%). This met our marks.", "That polarisation, against √3 times the remanent one of (111) HfO2 films with Ce, Y or Zr: 2.1 times as large on 5 values (mark 20%); the changes are 46% off; 2 of 2 go the right way. This missed our marks. A remanent value counts only the part of a film that is polar and switches.", "The steepest slope of a uniform reversal's energy against its polarisation, on the route where it's least, against the coercive fields along c of (111) HfO2 films with Ce, Y or Zr: 7.7 times as large on 5 values (mark 50%). This missed our marks. Films switch by nuclei and moving walls.", "Barriers have no measured values. Other dopants weren't checked, nor the effects of vacancies or strain.", "VASP's r²SCAN+rVV10 differs by 4% on 22 barriers (of 74 meV per formula unit on average).", "In undoped crystals, on 24 barriers (of 106 meV per formula unit on average), the differences from the RPA are 5% for r²SCAN+rVV10, 7% for r²SCAN, 5% for PBEsol, 9% for LDA and 12% for HSE06.", "The free path is searched twice, the second time harder, and the lower sound one is kept. ", "Our DFT code warns that the Berry phases' mesh is coarse, but 2×2×4 k-points changed 15 polarisations by 0.3% at most.", "Another quasi-random arrangement of the dopants changed 48 uniform barriers by 11% on average, and 37 meV per formula unit at most."], "starting_state": {"r²SCAN+rVV10": {"a_b_c_A": [5.275, 5.036, 5.061], "volume_per_cation_site_A3": 33.61, "by_element": {"Si": {"coordination": 5.1, "bond_A": 1.805, "bader_charge_e": 3.28}, "Zr": {"coordination": 6.6, "bond_A": 2.14, "bader_charge_e": 2.69}, "Hf": {"coordination": 6.6, "bond_A": 2.122, "bader_charge_e": 2.73}, "O": {"coordination": 3.3, "bond_A": 2.116, "bader_charge_e": -1.36}}, "mean_anion_shifts_from_fluorite_A": {"tetragonal_along_a": 0.375, "polar_along_c": 0.259, "antipolar_along_c": 0.27}}, "gap_eV": {"r²SCAN+rVV10": 4.42, "HSE06": 5.56}}, "uniform_reversal": {"by the tetragonal structure": {"motion": "The threefold oxygens go back through their fluorite sites, and the same layers end polar.", "barrier_meV_per_formula_unit": {"r²SCAN+rVV10": 15.2, "r²SCAN": 12.5, "PBEsol": 19.9, "LDA": 21.4, "HSE06": 11.9}, "polarisation_uC_per_cm2": {"r²SCAN+rVV10": 47.9, "r²SCAN": 45.4, "PBEsol": 49.0, "LDA": 51.4}, "steepest_slope_as_a_field_there_and_back_MV_per_cm": {"r²SCAN+rVV10": [6.8, 6.6], "r²SCAN": [5.7, 5.2], "PBEsol": [8.4, 7.7], "LDA": [9.7, 9.8]}, "reversed_state's_energy_meV_per_formula_unit": {"r²SCAN+rVV10": -0.4, "r²SCAN": -0.6, "PBEsol": -0.3, "LDA": 0.1}, "r²SCAN+rVV10": {"tetragonal_minimum": "yes", "note": "A structure on the way lies below both polar states, so they're only metastable against it.", "anions'_mean_travel_against_the_cations_A": 0.515, "effective_charge_of_an_anion_over_that_travel_e": -1.95, "images": {"charge_switched_uC_per_cm2": [0.0, 5.9, 12.5, 19.7, 27.4, 36.4, 48.0, 59.3, 68.2, 76.0, 83.1, 89.7, 95.7], "energy_meV_per_formula_unit": [0.0, 5.0, 12.9, 15.2, 11.8, 0.1, -8.2, -0.9, 9.3, 12.3, 10.7, 4.5, -0.4], "largest_force_left_eV_per_A": 0.03}}, "top": {"r²SCAN+rVV10": {"a_b_c_A": [5.256, 5.068, 5.075], "volume_per_cation_site_A3": 33.8, "by_element": {"Si": {"coordination": 4.0, "bond_A": 1.691, "bader_charge_e": 3.29}, "Zr": {"coordination": 6.3, "bond_A": 2.13, "bader_charge_e": 2.69}, "Hf": {"coordination": 6.3, "bond_A": 2.12, "bader_charge_e": 2.73}, "O": {"coordination": 3.1, "bond_A": 2.099, "bader_charge_e": -1.36}}, "mean_anion_shifts_from_fluorite_A": {"tetragonal_along_a": 0.341, "polar_along_c": 0.149, "antipolar_along_c": 0.13}}, "gap_eV": {"r²SCAN+rVV10": 4.55, "HSE06": 5.69}}}, "with the layers changing roles": {"motion": "The spacer layers turn polar as the polar ones turn into spacers. Halfway is the Pbcn structure, or the tetragonal one where the antipolar shift vanishes.", "barrier_meV_per_formula_unit": {"r²SCAN+rVV10": 76.9, "r²SCAN": 51.8, "PBEsol": 77.3, "HSE06": 36.0}, "HSE06_along_the_band": {"about": "The r²SCAN+rVV10 top is image 7, where the start is 0. HSE06 was run on each inner image whose r²SCAN+rVV10 energy over the start is positive and exceeds 80% of HSE06's at that top, and its highest counts as its top. Its own path wasn't relaxed.", "energy_by_image_meV_per_formula_unit": {"2": 23.5, "3": 35.4, "4": 33.7, "5": 23.4, "6": 25.6, "7": 29.4, "8": 35.8, "9": 36.0, "10": 23.6}}, "another_way": "In r²SCAN+rVV10 this band keeps an antipolar shift halfway, as the Pbcn structure does. A second band to the same state, begun by the tetragonal structure, has a barrier of 26.7 meV per formula unit. So this route's other values aren't for the lowest way to that state.", "polarisation_uC_per_cm2": {"r²SCAN+rVV10": 47.9, "r²SCAN": 45.4, "PBEsol": 49.0, "LDA": 51.5}, "steepest_slope_as_a_field_there_and_back_MV_per_cm": {"r²SCAN+rVV10": [13.5, 13.5], "r²SCAN": [10.8, 11.1], "PBEsol": [13.5, 13.4]}, "reversed_state's_energy_meV_per_formula_unit": {"r²SCAN+rVV10": 0.9, "r²SCAN": 0.7, "PBEsol": 0.6, "LDA": 1.0}, "no_field": "In LDA the band takes another way, or is too irregular for one.", "antipolar_shift_near_halfway_A": {"r²SCAN+rVV10": 0.34, "r²SCAN": 0.35, "PBEsol": 0.34, "LDA": 0.03}, "r²SCAN+rVV10": {"anions'_mean_travel_against_the_cations_A": 0.516, "effective_charge_of_an_anion_over_that_travel_e": -1.95, "images": {"charge_switched_uC_per_cm2": [0.0, 10.3, 21.0, 30.8, 39.7, 48.1, 49.6, 51.9, 57.7, 65.5, 75.0, 85.7, 95.9], "energy_meV_per_formula_unit": [0.0, 12.0, 40.6, 64.7, 75.9, 77.1, 77.1, 77.2, 75.3, 64.8, 41.0, 12.5, 0.9], "largest_force_left_eV_per_A": 0.04}}, "top": {"r²SCAN+rVV10": {"a_b_c_A": [5.568, 4.991, 5.146], "volume_per_cation_site_A3": 35.75, "by_element": {"Si": {"coordination": 5.7, "bond_A": 1.827, "bader_charge_e": 3.31}, "Zr": {"coordination": 5.7, "bond_A": 2.095, "bader_charge_e": 2.7}, "Hf": {"coordination": 5.8, "bond_A": 2.079, "bader_charge_e": 2.73}, "O": {"coordination": 2.8, "bond_A": 2.075, "bader_charge_e": -1.36}}, "mean_anion_shifts_from_fluorite_A": {"tetragonal_along_a": 0.512, "polar_along_c": -0.023, "antipolar_along_c": 0.324}}, "gap_eV": {"r²SCAN+rVV10": 4.88, "HSE06": 6.03}}}, "across the cation planes": {"motion": "The threefold oxygens go on through a plane of cations, by the Pbcm structure. That moves charge the opposite way to the other two routes.", "barrier_meV_per_formula_unit": {"r²SCAN+rVV10": 150.2, "r²SCAN": 161.6, "PBEsol": 155.0, "LDA": 145.8, "HSE06": 180.9}, "polarisation_uC_per_cm2": {"r²SCAN+rVV10": 72.8, "r²SCAN": 74.5, "PBEsol": 72.2, "LDA": 71.7}, "steepest_slope_as_a_field_there_and_back_MV_per_cm": {"r²SCAN+rVV10": [16.9, 17.5], "r²SCAN": [17.7, 17.8], "PBEsol": [17.4, 17.0], "LDA": [18.1, 18.3]}, "reversed_state's_energy_meV_per_formula_unit": {"r²SCAN+rVV10": -0.4, "r²SCAN": -0.6, "PBEsol": -0.4, "LDA": -0.1}, "r²SCAN+rVV10": {"anions'_mean_travel_against_the_cations_A": 0.751, "effective_charge_of_an_anion_over_that_travel_e": -2.03, "images": {"charge_switched_uC_per_cm2": [0.0, 8.3, 20.7, 34.7, 52.8, 73.0, 92.8, 110.8, 125.0, 137.3, 145.6], "energy_meV_per_formula_unit": [0.0, 8.5, 45.4, 87.8, 129.6, 150.2, 130.1, 88.9, 42.6, 7.9, -0.4], "largest_force_left_eV_per_A": 0.04}}, "top": {"r²SCAN+rVV10": {"a_b_c_A": [5.294, 4.977, 4.993], "volume_per_cation_site_A3": 32.89, "by_element": {"Si": {"coordination": 3.9, "bond_A": 1.679, "bader_charge_e": 3.27}, "Zr": {"coordination": 6.1, "bond_A": 2.126, "bader_charge_e": 2.67}, "Hf": {"coordination": 6.1, "bond_A": 2.111, "bader_charge_e": 2.72}, "O": {"coordination": 2.9, "bond_A": 2.082, "bader_charge_e": -1.35}}, "mean_anion_shifts_from_fluorite_A": {"tetragonal_along_a": 0.371, "polar_along_c": 0.627, "antipolar_along_c": 0.626}}, "gap_eV": {"r²SCAN+rVV10": 4.34, "HSE06": 5.38}}}}, "easiest_uniform_route": {"r²SCAN+rVV10": "by the tetragonal structure", "r²SCAN": "by the tetragonal structure", "PBEsol": "by the tetragonal structure", "HSE06": "by the tetragonal structure", "note": "r²SCAN+rVV10 counts the second band with the layers changing roles. The other methods have only the first bands."}, "lowest_free_path_found": {"search": "PET-MAD relaxed 14 paths, towards 3 reversed states. The one that was kept, by its r²SCAN+rVV10 top, began as the route by the tetragonal structure, taken as a moving front. It has 4 high summits in PET-MAD, of which r²SCAN+rVV10 refined 1. No path began from the second, lower band with the layers changing roles, which might have led to a lower one.", "barrier_meV_per_formula_unit": {"r²SCAN+rVV10": 7.6, "r²SCAN": 6.2, "PBEsol": 12.8, "LDA": 12.2, "HSE06": 5.6}, "PET-MAD": {"deepest_well_on_the_way_under_both_polar_states_meV_per_formula_unit": 6}, "r²SCAN+rVV10": {"barrier_eV_per_cell": 0.24, "barrier_over_the_lowest_uniform_one": 0.5, "rows_of_oxygen_at_the_top": {"under a fifth of the way": 3, "on their way": 5, "over four fifths of the way": 0}}, "top": {"r²SCAN+rVV10": {"a_b_c_A": [5.244, 5.067, 5.078], "volume_per_cation_site_A3": 33.73, "by_element": {"Si": {"coordination": 4.0, "bond_A": 1.678, "bader_charge_e": 3.3}, "Zr": {"coordination": 6.3, "bond_A": 2.132, "bader_charge_e": 2.69}, "Hf": {"coordination": 6.4, "bond_A": 2.124, "bader_charge_e": 2.74}, "O": {"coordination": 3.1, "bond_A": 2.1, "bader_charge_e": -1.36}}, "mean_anion_shifts_from_fluorite_A": {"tetragonal_along_a": 0.331, "polar_along_c": 0.137, "antipolar_along_c": 0.114}}, "gap_eV": {"r²SCAN+rVV10": 4.57, "HSE06": 5.71}}}, "changes": {"from": "Hf0.25Zr0.75O2, stress-free", "the barrier to uniform reversal by the tetragonal structure, in meV per formula unit": {"r²SCAN+rVV10": -36.4, "r²SCAN": -38.0, "PBEsol": -30.0, "LDA": -25.9, "HSE06": -37.9, "methods_agree_on_the_sign": "yes"}, "the barrier to uniform reversal with the layers changing roles, in meV per formula unit": {"r²SCAN+rVV10": -25.8, "r²SCAN": -22.1, "PBEsol": -24.8, "HSE06": -20.2, "methods_agree_on_the_sign": "yes among these, but there is no value in LDA", "note": "The other case's record lists a doubt on this."}, "the barrier to uniform reversal across the cation planes, in meV per formula unit": {"r²SCAN+rVV10": 11.6, "r²SCAN": 9.6, "PBEsol": 11.4, "LDA": 6.3, "HSE06": 8.3, "methods_agree_on_the_sign": "yes"}, "the barrier on the lowest free path found, in meV per formula unit": {"r²SCAN+rVV10": -43.5, "r²SCAN": -43.9, "PBEsol": -36.5, "LDA": -33.5, "HSE06": -43.8, "methods_agree_on_the_sign": "yes", "note": "The two paths differ in kind, as only one has its rows in step at its top."}, "the polarisation that reverses by the tetragonal structure, in μC/cm²": {"r²SCAN+rVV10": -5.8, "r²SCAN": -6.4, "PBEsol": -5.4, "LDA": -5.1, "methods_agree_on_the_sign": "yes"}, "the polarisation that reverses across the cation planes, in μC/cm²": {"r²SCAN+rVV10": 5.9, "r²SCAN": 6.3, "PBEsol": 5.6, "LDA": 5.3, "methods_agree_on_the_sign": "yes"}}, "r²SCAN+rVV10_structure_at_the_top_by_the_tetragonal_structure": {"cell_A": [[10.512, 0.0, 0.0], [0.0, 10.137, 0.0], [0.0, 0.0, 10.149]], "fractional_positions": {"Si": "0.0001 0.9981 0.0169", "Zr": "0.0103 0.0061 0.5062; 0.9923 0.2395 0.2486; 0.0042 0.5004 0.0107; 0.0089 0.5051 0.5086; 0.9913 0.7484 0.2549; 0.9990 0.7553 0.7713; 0.2421 0.0086 0.2568; 0.2358 0.9962 0.7621; 0.2618 0.2471 0.0131; 0.2581 0.2449 0.5099; 0.2405 0.5074 0.2587; 0.2348 0.5003 0.7566; 0.2624 0.7401 0.0065; 0.5067 0.0063 0.0043; 0.5074 0.0073 0.5064; 0.5116 0.5051 0.5064; 0.4911 0.7437 0.2575; 0.4894 0.7454 0.7533; 0.7368 0.0020 0.2561; 0.7650 0.2462 0.5025; 0.7437 0.5037 0.2542; 0.7468 0.5090 0.7563; 0.7537 0.7538 0.0097; 0.7653 0.7468 0.5099", "Hf": "0.9892 0.2415 0.7648; 0.2600 0.7440 0.5055; 0.4935 0.2481 0.2567; 0.4875 0.2501 0.7524; 0.5110 0.5062 0.0037; 0.7362 0.0102 0.7514; 0.7523 0.2489 0.0005", "O": "0.1513 0.1511 0.1474; 0.1071 0.1391 0.3890; 0.1428 0.1411 0.6483; 0.0768 0.0940 0.9048; 0.0852 0.3983 0.1617; 0.1739 0.3991 0.4153; 0.0794 0.3938 0.6602; 0.1552 0.3642 0.8971; 0.1417 0.6447 0.1388; 0.1071 0.6391 0.3868; 0.1460 0.6410 0.6388; 0.1042 0.6152 0.8858; 0.0723 0.9134 0.1409; 0.1672 0.8931 0.4073; 0.0789 0.8989 0.6600; 0.1640 0.8553 0.8868; 0.3982 0.1150 0.1386; 0.3563 0.1148 0.3866; 0.3925 0.1155 0.6367; 0.3442 0.1113 0.8898; 0.3364 0.3595 0.1631; 0.4222 0.3543 0.4124; 0.3335 0.3577 0.6603; 0.4164 0.3564 0.9111; 0.3950 0.6128 0.1355; 0.3580 0.6150 0.3850; 0.3931 0.6150 0.6329; 0.3564 0.6079 0.8855; 0.3281 0.8570 0.1602; 0.4182 0.8556 0.4109; 0.3309 0.8580 0.6565; 0.4160 0.8567 0.9090; 0.6474 0.1349 0.1313; 0.6068 0.1358 0.3807; 0.6415 0.1415 0.6303; 0.5947 0.1422 0.8836; 0.5859 0.3910 0.1552; 0.6705 0.3939 0.4074; 0.5834 0.3979 0.6620; 0.6659 0.4018 0.9096; 0.6435 0.6333 0.1333; 0.6091 0.6364 0.3840; 0.6458 0.6388 0.6352; 0.6040 0.6429 0.8862; 0.5814 0.8904 0.1559; 0.6687 0.8962 0.4139; 0.5799 0.8982 0.6626; 0.6700 0.9042 0.9110; 0.9046 0.1000 0.1055; 0.8588 0.1168 0.3692; 0.8938 0.1176 0.6256; 0.8354 0.1410 0.8605; 0.8357 0.3482 0.1586; 0.9227 0.3561 0.4065; 0.8348 0.3588 0.6581; 0.9086 0.3672 0.9062; 0.8932 0.6119 0.1348; 0.8587 0.6165 0.3827; 0.8983 0.6198 0.6364; 0.8548 0.6344 0.8835; 0.8260 0.8456 0.1750; 0.9200 0.8575 0.4133; 0.8331 0.8583 0.6702; 0.9229 0.8827 0.9313"}}, "notes_on_the_results": {"doubts": ["In LDA the band with the layers changing roles settled on another way than in r²SCAN+rVV10, so its top (30.7 meV per formula unit) isn't counted as this route's barrier."]}, "run_times": ["tighter r²SCAN+rVV10 relaxations of the phases in our DFT code, 4 runs (96 atoms): 54 to 91 s each on 8 vCPUs (AMD EPYC 9755).", "one route's r²SCAN+rVV10 relaxations and elastic bands in our DFT code, with starts and steps from PET-MAD, 4 runs (96 atoms): 728 to 929 s each on 8 vCPUs (AMD EPYC 9755).", "a search for paths with PET-MAD, and its r²SCAN+rVV10 saddles in our DFT code, 2 runs (96 atoms): 801 to 1,503 s each on 16 vCPUs (AMD EPYC 9755).", "r²SCAN+rVV10 single points in our DFT code, with a search for lower electronic states and Bader charges (96 atoms): 2,019 s on 8 vCPUs (AMD EPYC 9755).", "the phases, bands and saddle relaxed again in r²SCAN, in our DFT code, with steps from PET-MAD (96 atoms): 3,135 s on 8 vCPUs (AMD EPYC 9755).", "tighter r²SCAN relaxations of the phases in our DFT code (96 atoms): 221 s on 8 vCPUs (AMD EPYC 9755).", "r²SCAN single points in our DFT code, with a search for lower electronic states (96 atoms): 795 s on 8 vCPUs (AMD EPYC 9755).", "the phases, bands and saddle relaxed again in PBEsol, in our DFT code, with steps from PET-MAD (96 atoms): 1,864 s on 8 vCPUs (AMD EPYC 9755).", "tighter PBEsol relaxations of the phases in our DFT code (96 atoms): 218 s on 8 vCPUs (AMD EPYC 9755).", "PBEsol single points in our DFT code, with a search for lower electronic states (96 atoms): 204 s on 8 vCPUs (AMD EPYC 9755).", "the phases, bands and saddle relaxed again in LDA, in our DFT code, with steps from PET-MAD (96 atoms): 2,293 s on 8 vCPUs (AMD EPYC 9755).", "tighter LDA relaxations of the phases in our DFT code (96 atoms): 198 s on 8 vCPUs (AMD EPYC 9755).", "LDA single points in our DFT code, with a search for lower electronic states (96 atoms): 143 s on 8 vCPUs (AMD EPYC 9755).", "HSE06 single points in our DFT code, with a search for lower electronic states, 2 runs (96 atoms): 61 to 69 s each on one H100.", "r²SCAN+rVV10 single points in our DFT code, with a search for lower electronic states and Berry phases (96 atoms): 2,678 s on 8 vCPUs (AMD EPYC 9755).", "r²SCAN single points in our DFT code, with a search for lower electronic states and Berry phases (96 atoms): 1,899 s on 8 vCPUs (AMD EPYC 9755).", "PBEsol single points in our DFT code, with a search for lower electronic states and Berry phases (96 atoms): 607 s on 8 vCPUs (AMD EPYC 9755).", "LDA single points in our DFT code, with a search for lower electronic states and Berry phases (96 atoms): 519 s on 8 vCPUs (AMD EPYC 9755).", "r²SCAN+rVV10 single points in our DFT code, with a search for lower electronic states (96 atoms): 167 s on 8 vCPUs (AMD EPYC 9755)."]}